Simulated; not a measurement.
{"step": "CH3NC(CH3)NC* → CH3CNCH3* + CN*", "face": "NiAl(110)", "about": "Part of a network of reactions for the thermal atomic layer deposition of NiAl on itself. The slab was cut from the crystal at rev-vdW-DF2's lattice (a = 2.881 Å), and is 6.2 Å thick, with its lowest 50% of atoms held and Al and Ni outermost. In rev-vdW-DF2 it had the lowest surface energy of 8 endings of 5 low-index faces that aren't polar, each in its smallest cell, at chemical potentials midway between those of the film's equilibria with its two neighbouring solids. In rev-vdW-DF2's tests of this slab with Cl, CO and an adatom, a finer k-mesh than the energies' moved an energy of adsorption by up to 0.02 eV (1.2%), a wider cell (where the site was the same) by 0.01 eV (1.1%), and more held layers by 0.04 eV (2.9%), where the percentages are of those energies' mean size.", "method": "Plane-wave PAW DFT in our DFT code. rev-vdW-DF2 made the structures and vibrations, from starts that learned potentials proposed, and r²SCAN+rVV10, optB88-vdW and RPBE are single points on those structures. optB88-vdW is close kin to rev-vdW-DF2, so their agreement shows little, and RPBE has no dispersion, so it binds large fragments too weakly. A star marks what is adsorbed. Each fragment is alone in its cell on a clean face, where a film that grows is crowded and rough. Energies are electronic, with no zero-point energy unless they say so. The slab is Al32Ni32, with its lowest 32 atoms held, in a cell of 0.94 nm² by 22.5 Å, with a dipole correction. Its k-mesh is 2×2 shifted for structures and 3×3 for energies, which are extrapolated from a Gaussian smearing of 0.2 eV. Each energy had a search for lower electronic states. rev-vdW-DF2's also tested for a magnet, and the other methods have spin only where it found one. Wavenumbers are with the slab held still, so by the reduced mass the stretch of a bond to one of its atoms is too low, by up to about half where that atom is much the lighter. Reactants and products are each at their lowest found, and apart, from runs that aren't among those timed here. Atoms count as bonded within 1.22 times the sum of their covalent radii plus 0.1 Å, and hollows of different stacking aren't told apart.", "search": "The learned potential PET-MAD began 18 scans and 40 guesses with the bonds half made, and refined the lowest, which it also tried at 24 other places. Another learned potential climbed from 32 copies of the lowest tops. DFT tried 4 of the lowest paths, and a lower one may exist. Moves between sites and conformers are taken to be faster than the step. One calculator jumped between all these structures, which is the likely cause of any warning on its trajectory's energy.", "known_errors": ["Against 15 barriers of small molecules on Ru, Rh, Ir and NiAl, derived from measurements (three are those of functionals that match molecular beams, one of them RPBE), the mean absolute error was 0.41 eV (46% of the mean size) in rev-vdW-DF2, 0.50 (55%) in r²SCAN+rVV10, 0.35 (39%) in optB88-vdW and 0.16 (18%) in RPBE. On average rev-vdW-DF2 put the 7 from the gas 0.56 eV (77%) too low, the 5 splittings on the surface 0.29 eV (31%) too low and the 3 recombinations 0.28 eV (22%) too high. In rev-vdW-DF2, 29 differences between them of over 0.2 eV (0.87 on average) were 58% off, and 86% had the right sign. So rev-vdW-DF2 missed our pass mark (0.2 eV and 25%, with differences under 50% off and 85% right in sign). RPBE met it. Trends between faces are barely tested. No measured case had a halogen, a precursor or a large ligand, or was on Mo or a silicide.", "A random 162 steps were searched again on PET-MAD alone, about three times as hard and from another seed. In rev-vdW-DF2 its top was over 0.1 eV lower (about 14% of a typical barrier) in 24, and that much higher in 11. Only 10 of the lower ones were converged saddles that lead to the products, and those were at most 0.5 eV lower.", "As a test of the program alone, VASP made r²SCAN+rVV10 single points on the same structures for 1099 steps of smaller fragments without spin. Its barriers differed from our DFT code's by a mean 0.004 eV (0.6% of their mean size), and by at most 0.03."], "outcome": "The top is a saddle that was converged on DFT's forces, with a negative curvature along its mode. DFT relaxations from its two sides gave the structures before and after it. Those could stop at 0.05 eV/Å, so either may be a shelf and no true minimum.", "top_above_the_reactants_eV": {"rev-vdW-DF2": 0.74, "r²SCAN+rVV10": 0.6, "optB88-vdW": 0.75, "RPBE": 1.16, "range": "0.56 eV, 69% of their mean size (0.15 eV without RPBE)"}, "reaction_energy_eV": {"rev-vdW-DF2": 0.1, "r²SCAN+rVV10": -0.23, "optB88-vdW": 0.13, "RPBE": 0.54, "range": "0.77 eV, 308% of their mean size (0.36 eV without RPBE)", "signs": "differ"}, "rates": {"about": "By transition-state theory, at kT/h over the highest in free energy of the top and the two sides, with no tunnelling, diffusion or count of equivalent paths. Where two fragments meet, a constant is per site, and is to be multiplied by both coverages. The adsorbate's atoms vibrate harmonically on a rigid slab, with imaginary modes and those under 50 cm⁻¹ raised to that, which understates the entropy of what is loosely bound.", "°C": [200, 300, 400], "forward": {"rev-vdW-DF2_zero_point_change_to_the_top_eV": -0.07, "rev-vdW-DF2_prefactor_over_the_top_at_300_°C_per_s": "1.9e+12", "log10_rate_constant_per_s": {"rev-vdW-DF2": [5.1, 6.4, 7.3], "r²SCAN+rVV10": [6.6, 7.6, 8.3], "optB88-vdW": [5.0, 6.3, 7.2], "RPBE": [0.6, 2.7, 4.2], "range": [6.0, 4.9, 4.1], "range_without_RPBE": [1.6, 1.3, 1.1]}}, "backward": {"rev-vdW-DF2_zero_point_change_to_the_top_eV": 0.01, "rev-vdW-DF2_prefactor_over_the_top_at_300_°C_per_s": "3.5e+12", "log10_rate_constant_per_s": {"rev-vdW-DF2": [5.6, 6.8, 7.7], "r²SCAN+rVV10": [3.6, 5.2, 6.3], "optB88-vdW": [5.8, 7.0, 7.8], "RPBE": [5.8, 7.0, 7.8], "range": [2.2, 1.8, 1.5], "range_without_RPBE": [2.2, 1.8, 1.5]}}}, "in_rev-vdW-DF2": {"apart": {"CH3NC(CH3)NC*": "C to 2 Al and 2 Ni; N to 1 Al", "CH3CNCH3*": "C to 1 Al and 2 Ni; N to 1 Al and 1 Ni", "CN*": "C to 1 Al and 2 Ni; N to 1 Al and 2 Ni"}, "along_the_path": {"before": {"eV_against_the_top_on_the_structures_mesh": -0.65, "parting_N2–C3_Å": 1.39, "bonded": "C to 2 Al and 2 Ni; N to 1 Al and 1 Ni; N to 1 Al"}, "top": {"eV_against_the_top_on_the_structures_mesh": 0.0, "parting_N2–C3_Å": 1.85, "bonded": "C to 2 Al and 2 Ni; N to 1 Al and 1 Ni; C to 1 Ni; N to 1 Al"}, "after": {"eV_against_the_top_on_the_structures_mesh": -0.76, "parting_N2–C3_Å": 3.85, "bonded": "C to 1 Al and 2 Ni; N to 1 Al and 2 Ni; C to 1 Ni; N to 1 Al"}}, "at_the_top": {"bonds_to_the_slab_Å": {"C1–Ni(s)": [1.88, 2.12], "C1–Al(s)": [2.0, 2.52], "N2–Al(s)": [1.96], "N2–Ni(s)": [2.06], "C3–Ni(s)": [1.96], "N8–Al(s)": [1.9]}, "own_bonds_Å": {"C1–N2": 1.3, "N2–C3": 1.85, "C3–C4": 1.5, "C3–N8": 1.33, "N8–C9": 1.46}, "bader_charge_e": -2.04, "bader_charges_e": {"C1": -0.29, "N2": -1.3, "C3": 0.46, "C4": 0.03, "N8": -1.38, "C9": 0.33}, "work_function_eV": {"clean": 4.89, "with_it": 4.06}, "d_band_centre_of_the_bonded_atoms_when_clean_eV": -1.53, "largest_move_of_a_slab_atom_Å": 0.43, "wavenumbers_cm-1": "293i 65 132 144 163 214 235 263 278 329 340 359 452 478 584 654 876 966 1032 1070 1075 1153 1306 1339 1359 1406 1418 1427 1436 1447 2909 2922 2968 2985 3009 3022", "structure_Å": "C1 0.00 0.00 0.84; N2 0.47 -1.10 1.36; C3 -0.78 -2.39 1.84; C4 -1.52 -1.83 3.01; H5 -1.80 -0.78 2.84; H6 -0.91 -1.88 3.93; H7 -2.44 -2.41 3.17; N8 -0.16 -3.57 1.89; C9 0.13 -4.27 3.14; H10 -0.79 -4.49 3.71; H11 0.81 -3.68 3.78; H12 0.62 -5.22 2.89; Al(s) -1.58 0.93 0.05; Al(s) 1.89 -1.48 0.07; Ni(s) 1.13 1.16 -0.12; Ni(s) -0.98 -1.69 0.02; Al(s) 0.24 -3.97 0.08"}}, "run_times": ["a search for a fragment's poses with the learned potential PET-MAD (76 atoms): 745 s on 16 vCPUs (AMD EPYC).", "a search for a step's saddles with the learned potential PET-MAD (76 atoms): 1,126 s on 16 vCPUs (AMD EPYC).", "rev-vdW-DF2 search for a saddle and its ends in our DFT code, with the learned potential PET-MAD choosing the steps, 2 runs (76 atoms): 518 to 794 s each on 16 vCPUs (AMD EPYC).", "rev-vdW-DF2 relaxation of a slab in our DFT code (64 atoms): 23 s on 16 vCPUs (AMD EPYC).", "rev-vdW-DF2 single point on a slab in our DFT code, with a search for lower electronic states, 3 runs (64 to 76 atoms): 11 to 248 s each on 16 vCPUs (AMD EPYC).", "r²SCAN+rVV10 single point on a slab in our DFT code, with a search for lower electronic states, 2 runs (64 to 76 atoms): 71 to 113 s each on 16 vCPUs (AMD EPYC).", "optB88-vdW single point on a slab in our DFT code, with a search for lower electronic states, 2 runs (64 to 76 atoms): 18 to 41 s each on 16 vCPUs (AMD EPYC).", "RPBE single point on a slab in our DFT code, with a search for lower electronic states, 2 runs (64 to 76 atoms): 17 to 31 s each on 16 vCPUs (AMD EPYC).", "searches for saddles and their ends with a learned potential, and not DFT (76 atoms): 27 s on one shared H100.", "rev-vdW-DF2 force constants of an adsorbate by finite differences in our DFT code, 2 runs (76 atoms): 448 to 471 s each on 16 vCPUs (AMD EPYC)."]}